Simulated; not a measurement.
{"formula": "Ti4N3", "space_group": "Cmmm", "property": "surface energy and work function", "of": {"face": "(0 1 0)", "terminations": ["Ti2N2, with Ti2N at 2.10 Å beneath it as cut", "Ti2N, with Ti2N2 at 2.10 Å beneath it as cut"]}, "method": {"name": "r²SCAN on a slab", "program": "dft", "known_error": "In our r²SCAN tests, work functions were 0.2 eV too low on average and up to 0.7 (37 faces of 16 crystals), and five elements' mean surface energies within 21% of measurement; compounds' are untested."}, "notes": ["The surface stress is rough: in our test on one face of a metal, it went from 0.8 to 1.9 N/m with the mesh and the thickness.", "The cut breaks 44.8 Ti–Ti (2.92 to 3.04 Å) and 16.8 Ti–N (2.06 to 2.10 Å) bonds per nm², for the two new faces together.", "The slab's two sides differ, so its energy and stress are their means, and any pair of numbers is in the order of the terminations.", "The slab is bare and stoichiometric. A learned potential (PET-OMat) chose its cut and starting positions, from which r²SCAN relaxed it, with its middle held. A reconstruction may have been missed, and no other thickness was tried."], "structure": {"cell": {"a": 5.959, "b": 8.399, "c": 2.999}, "sites": [["Ti", "4g", 0.2607, 0, 0], ["Ti", "4j", 0, 0.2551, 0.5], ["N", "2c", 0.5, 0, 0.5], ["N", "4e", 0.25, 0.25, 0]], "relaxed_in": "r²SCAN", "starting_structure": "a calculated one from the Alexandria database", "slab": {"atoms": 28, "thickness_A": 16.8, "surface_cell": {"a": 3.0, "b": 5.96, "gamma": 90.0}}}, "values": {"mean_surface_energy_J_per_m2": 1.86, "work_function_eV": [2.88, 3.65], "mean_tensile_surface_stress_averaged_over_directions_N_per_m": 3.5, "outer_atoms_move_out_from_slab_middle_A": [{"Ti": {"least": -0.2, "greatest": -0.06}, "N": 0.05}, {"Ti": -0.08, "N": 0.1}]}, "ground_state": {"method": "r²SCAN", "program": "dft", "energy_above_hull_meV_per_atom": 14, "magnetic_order": "none"}, "run_times": {"this_property": ["The learned potential PET-OMat, first guess at the structure, which DFT may not use (7 atoms): 7 s on 4 vCPUs (AMD EPYC).", "The learned potential PET-OMat, screening and relaxations of candidate slabs, 3 runs (at most 112 atoms): from 48 s (1 face) to 2.6 min (13 faces) on 16 vCPUs (AMD EPYC), summing to 4.5 min.", "r²SCAN relaxation in a fixed cell, 4 runs (cell with vacuum): from 23 s (21 atoms, 91 k-points, 5 steps) to 48 s (42 atoms, 49 k-points, 6 steps) on 16 vCPUs (AMD EPYC), summing to 2.3 min.", "r²SCAN single point, 8 runs: from 12 s (7 atoms, 2,926 k-points) to 48 s (42 atoms, 110 k-points, cell with vacuum) on 16 vCPUs (AMD EPYC), summing to 3.8 min.", "Together these used 2.8 vCPU-hours.", "These runs were for 4 cuts of its faces together."]}}